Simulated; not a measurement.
{"material": "amorphous As₁₆Ge₁₄Se₇₀", "family": "selector and phase-change alloys", "design": {"base": "Se", "second": "Ge", "second_percent": 14, "third": "As", "third_percent": 16, "fourth": null, "fourth_percent": 0}, "nominal_atomic_percent": {"As": 16.0, "Ge": 14.0, "Se": 70.0}, "method": "One cell of this glass, which learned potentials quenched from the melt and DFT then relaxed. One cell's values scatter about the glass's. The melts were cooled under a load, which was chosen to bring six trial glasses near their measured densities. So fast a quench leaves more disorder than a real glass has, and the composition may really crystallise or unmix. VASP then calculated the cells in r²SCAN+rVV10 at one k-point, without spin. A cell counts as relaxed if no force is over 0.15 eV/Å. A learned potential proposes how the ions follow a strain or a field, and directions in which it slides are pinned. That can leave one cell's modulus a fifth too high. The moduli are Voigt's averages, an upper bound. Neighbours are counted within 0.4 Å of the sum of their covalent radii but not across four-membered rings, and their means are over the atoms. The mean bond length averages each kind of bond's median. The formation energy is from the elements' crystals and molecules, whose runs had their own cutoff and k-meshes, with no correction. The electrons' responses are plain r²SCAN's. The spectrum is of independent electrons on a finer mesh, with the empty bands raised by HSE06's shift. Tauc's line is fitted where α is 100,000 to 400,000 per cm. The index is at 1550 nm, from that spectrum alone. The index leaves out the defects' absorption, below the Tauc gap or under 0.25 eV in r²SCAN. A nearly gapless cell's index can be a fifth from the others'.", "check_against_measurements": {"summary": "Against measurements on chalcogenide films and glasses, this method's mean error, and its root-mean-square error in a change, were: density 3% low and 4% (32 cases, and 1 with no value); Young's modulus 14% low and 20% (32 cases); index 7% high and 11% (18 cases); dielectric constant κ 4% high and 24% (8 cases, and 2 with no value); Tauc gap 22% low and 29% (27 cases). Over amorphous materials of all sorts, they were 1% high and 2% for 50 bond lengths, and 1% high and 13% for 53 coordination numbers. Between like materials the Tauc gap did no better than predicting no change. There were too few cases to judge dielectric constant κ. No formation energy or thermal conductivity was compared.", "properties": {"density": {"bar": "met", "least_change_taken_as_resolved": "10%"}, "Young's modulus": {"bar": "missed, with an error in a change of 20%, against a bar of 13% and 44% for predicting no change", "least_change_taken_as_resolved": "22%"}, "refractive index": {"bar": "missed, with an error in a change of 11%, against a bar of 3.5% and 22% for predicting no change", "least_change_taken_as_resolved": "13%"}, "mean bond length": {"bar": "missed, with an error in a change of 2.7% among films, against a bar of 2% and 22% for predicting no change", "least_change_taken_as_resolved": "4%"}, "mean coordination number": {"bar": "missed, with an error in a change of 13% (15% among films), against a bar of 10% and 69% for predicting no change", "least_change_taken_as_resolved": "17%"}}, "failed": {"Tauc gap, between like materials": "an error in a change of 29%, against a bar of 9% and 24% for predicting no change"}}, "atoms_in_the_cell": {"As": 16, "Ge": 14, "Se": 70}, "density_g_per_cm3": 4.303, "youngs_modulus_gpa": 16.872, "mean_coordination": 2.44, "mean_bond_length_angstrom": 2.401, "formation_energy_ev_per_atom": -0.093, "refractive_index": 2.653, "tauc_gap_ev": 1.76, "bulk_modulus_gpa": 14.581, "shear_modulus_gpa": 6.454, "hse06_gap_between_levels_at_gamma_ev": 0.3, "failures": ["It gave no response to a field. Its gap in r²SCAN is under 0.25 eV, which is too narrow for a finite field."], "structure_from_the_learned_potential": {"cubic_cell_side_angstrom": 14.441, "positions_angstrom": {"As": [[13.032, 0.865, 5.062], [8.149, 2.848, 5.732], [14.206, 12.38, 7.925], [2.054, 10.244, 14.361], [12.531, 2.399, 11.514], [8.699, 13.777, 2.333], [0.678, 5.438, 1.838], [2.113, 1.699, 4.424], [5.402, 9.883, 4.021], [11.464, 7.05, 13.341], [6.428, 12.797, 8.736], [3.269, 4.433, 7.504], [4.005, 5.62, 0.459], [1.246, 1.404, 13.099], [10.62, 14.318, 14.035], [11.204, 8.562, 7.216]], "Ge": [[8.832, 11.45, 6.997], [0.104, 12.096, 4.719], [12.049, 1.295, 8.174], [5.48, 8.456, 0.826], [1.103, 10.735, 10.88], [12.526, 8.697, 10.867], [5.535, 3.13, 3.886], [4.048, 1.469, 1.168], [5.263, 1.09, 12.082], [10.296, 4.19, 9.369], [11.753, 6.89, 2.244], [5.36, 4.178, 10.278], [4.168, 1.112, 8.573], [8.655, 8.462, 3.167]], "Se": [[6.963, 5.915, 10.015], [7.754, 9.219, 1.081], [4.654, 13.638, 7.278], [12.389, 1.083, 0.763], [3.932, 8.921, 9.843], [5.199, 7.063, 13.355], [11.564, 8.67, 0.689], [6.067, 2.543, 8.678], [5.925, 2.908, 1.547], [1.797, 6.502, 14.401], [8.482, 13.669, 7.684], [5.957, 12.219, 4.303], [3.457, 0.175, 3.02], [2.59, 8.126, 5.072], [9.539, 11.754, 4.723], [6.998, 9.747, 11.813], [0.104, 2.298, 3.403], [1.081, 13.636, 6.307], [10.365, 8.552, 11.76], [10.903, 1.041, 3.776], [8.69, 0.995, 0.544], [8.423, 11.435, 11.062], [4.92, 10.603, 11.134], [5.399, 3.424, 12.527], [1.066, 5.269, 6.984], [1.99, 8.484, 11.099], [4.377, 10.56, 0.645], [13.689, 7.314, 12.387], [10.083, 5.221, 7.201], [2.008, 11.996, 12.695], [6.438, 12.84, 2.081], [6.43, 1.261, 5.002], [10.148, 12.374, 0.985], [13.183, 10.967, 11.018], [1.948, 11.766, 8.965], [2.267, 2.258, 7.716], [9.224, 7.307, 7.827], [8.045, 13.164, 12.639], [9.725, 3.041, 3.877], [4.147, 9.695, 6.067], [4.747, 14.282, 14.021], [7.444, 0.528, 11.253], [13.998, 14.342, 13.955], [12.451, 4.49, 10.284], [1.782, 10.989, 3.418], [12.804, 5.057, 1.118], [13.02, 13.144, 3.36], [12.858, 7.699, 8.752], [0.483, 7.694, 2.652], [13.124, 7.4, 4.124], [13.873, 10.528, 6.388], [11.728, 13.811, 6.907], [13.538, 0.825, 9.983], [9.6, 6.268, 3.053], [8.828, 5.016, 11.08], [0.065, 3.388, 12.507], [1.326, 7.603, 6.965], [4.705, 6.893, 2.433], [7.135, 8.483, 4.97], [9.928, 1.873, 9.157], [3.248, 5.099, 9.854], [10.525, 9.818, 3.929], [2.17, 2.736, 0.451], [6.687, 10.633, 7.645], [12.802, 2.901, 6.66], [1.146, 11.951, 1.347], [3.281, 3.846, 4.14], [10.551, 10.548, 8.389], [3.49, 0.367, 10.715], [6.92, 4.764, 4.914]]}}, "structure_relaxed_by_dft": {"cubic_cell_side_angstrom": 14.403, "positions_angstrom": {"As": [[12.95, 0.874, 4.994], [8.128, 2.86, 5.818], [14.249, 12.366, 7.944], [2.089, 10.148, 14.32], [12.463, 2.419, 11.43], [8.574, 13.866, 2.35], [0.671, 5.394, 1.912], [2.122, 1.68, 4.403], [5.405, 9.875, 4.057], [11.439, 7.082, 13.388], [6.425, 12.768, 8.736], [3.219, 4.349, 7.498], [4.047, 5.601, 0.503], [1.209, 1.388, 13.033], [10.626, 14.389, 14.105], [11.182, 8.544, 7.16]], "Ge": [[8.806, 11.451, 6.883], [0.111, 11.984, 4.722], [12.051, 1.25, 8.145], [5.517, 8.492, 0.86], [1.096, 10.672, 10.84], [12.46, 8.665, 10.813], [5.568, 3.077, 3.863], [4.059, 1.436, 1.103], [5.293, 1.078, 12.021], [10.258, 4.214, 9.286], [11.762, 6.916, 2.328], [5.314, 4.147, 10.233], [4.128, 1.03, 8.514], [8.699, 8.491, 3.153]], "Se": [[6.912, 5.894, 9.941], [7.773, 9.302, 1.092], [4.637, 13.505, 7.233], [12.434, 1.118, 0.936], [3.817, 8.737, 9.653], [5.184, 7.101, 13.358], [11.616, 8.702, 0.771], [5.994, 2.519, 8.613], [5.952, 2.845, 1.52], [1.824, 6.491, 0.058], [8.452, 13.653, 7.632], [5.824, 12.242, 4.32], [3.41, 0.161, 2.96], [2.632, 8.161, 5.105], [9.408, 11.754, 4.591], [6.702, 9.823, 11.805], [0.095, 2.369, 3.413], [1.099, 13.597, 6.201], [10.329, 8.549, 11.781], [10.791, 1.017, 3.757], [8.638, 1.111, 0.547], [8.313, 11.34, 11.081], [4.765, 10.609, 10.662], [5.405, 3.411, 12.482], [1.06, 5.258, 6.862], [1.926, 8.407, 11.049], [4.374, 10.589, 0.683], [13.639, 7.314, 12.351], [9.911, 5.307, 7.175], [1.916, 11.921, 12.7], [6.353, 12.842, 2.094], [6.484, 1.23, 5.002], [10.084, 12.455, 1.068], [13.126, 10.941, 10.846], [2.01, 11.78, 8.987], [2.197, 2.161, 7.693], [9.189, 7.41, 7.935], [8.102, 13.155, 12.585], [9.702, 3.041, 3.937], [4.234, 9.643, 6.158], [4.731, 14.194, 13.932], [7.497, 0.568, 11.23], [13.978, 14.297, 14.077], [12.451, 4.481, 10.148], [1.79, 10.846, 3.412], [12.744, 5.048, 1.206], [12.986, 12.952, 3.324], [12.828, 7.659, 8.71], [0.539, 7.648, 2.712], [13.133, 7.462, 4.202], [13.903, 10.464, 6.443], [11.772, 13.761, 6.792], [13.528, 0.787, 9.955], [9.59, 6.276, 3.056], [8.775, 4.974, 11.006], [14.399, 3.373, 12.514], [1.363, 7.575, 6.995], [4.765, 6.902, 2.458], [7.201, 8.533, 4.978], [9.928, 1.879, 9.061], [3.153, 4.986, 9.856], [10.557, 9.862, 3.885], [2.191, 2.717, 0.385], [6.742, 10.581, 7.702], [12.892, 2.8, 6.574], [0.938, 11.689, 1.382], [3.304, 3.794, 4.096], [10.594, 10.621, 8.236], [3.562, 0.225, 10.672], [6.901, 4.745, 4.903]]}}, "run_times": ["melt and quench on a learned NEP in LAMMPS, and an anneal on PET-MAD-S 1.6, 6 runs (100 atoms): 870 to 1,240 s each on 4 vCPUs (AMD EPYC).", "r²SCAN+rVV10 relaxation in VASP, 6 runs (100 atoms): 458 to 1,312 s each on 16 vCPUs (AMD EPYC, Intel Xeon).", "r²SCAN response to a field in VASP, with no result, 2 runs: 121 to 129 s each on 16 vCPUs (AMD EPYC).", "r²SCAN+rVV10 elastic constants in VASP, 6 runs (100 atoms): 736 to 1,280 s each on 16 vCPUs (AMD EPYC, Intel Xeon).", "HSE06 levels in VASP, 4 runs (100 atoms): 196 to 381 s each on 16 vCPUs (AMD EPYC).", "r²SCAN optical spectrum in VASP, 4 runs (100 atoms): 549 to 1,027 s each on 16 vCPUs (AMD EPYC).", "r²SCAN response to a field in VASP, 2 runs (100 atoms): 1,829 to 2,006 s each on 16 vCPUs (AMD EPYC).", "r²SCAN+rVV10 force constants in VASP, 2 runs (100 atoms): 500 to 555 s each on 16 vCPUs (AMD EPYC)."]}